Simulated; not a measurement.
{"formula": "Bi2O2(TeO3)", "space_group": "Aem2", "property": "point defect", "of": {"defect": "interstitial Te"}, "method": {"name": "r²SCAN+rVV10 supercell at one k-point, searched from several starting structures in PBEsol, corrected for its size, and set against HSE06's band edges", "program": "VASP 6.6.1, with our DFT code for the band edges and the permittivity, and pydefect 0.10.1 for the correction", "known_error": "This sort of defect wasn't checked systematically, but donors' levels deeper than 0.1 eV were 0.4 eV from measured ones on average, and anion vacancies' 0.6 eV; formation energies were 0.5 eV off for Schottky and Frenkel pairs, nearly all in halides, and a like calculation of neutral oxygen vacancies was 0.8 eV off."}, "notes": ["Charges from +4 to 0 were calculated, in a supercell of 96 atoms whose images lie 11.5 Å apart. There, at one mean-value k-point, away from Γ, VASP relaxed 19 defect structures with PBEsol, and then, with r²SCAN+rVV10, the best at each charge that the defect held. A relaxation stops, often at its first step in the second functional, once it is predicted to gain under 4 meV more in the first or 8 meV in the second, and that gain is counted. One that runs out of steps may have up to 50 meV left. The size correction (after Kumagai and Oba) uses a static permittivity of 17 to 51 by axis.", "Only its likeliest places were calculated, so a lower one may have been missed. Only the nearest neighbours are listed, so longer bonds may be left out. In such a compound of Bi, HSE06's gap may be too wide as well as too narrow, and the levels' depths err with it. The edges' error also passes into the formation energies of charged states, and of those with a shallow or localised carrier.", "The remaining notes are on the crystal's structure and ground state.", "Without spin–orbit coupling, a wide gap in r²SCAN+rVV10 of an oxide of Bi is typically within about 10% of the measured edge of absorption."], "caution": "Some of these results are doubtful; see the notes after them.", "values": {"host_band_gap_eV": 3.14, "stable_charges": null, "transition_levels": [{"charges": "+4/0", "above_valence_band_eV": 1.91, "below_conduction_band_eV": 1.23}], "formation_energy_with_fermi_level_at_valence_band_top_eV": {"+4": -4.2, "+2": -0.38, "+1": 2.09, "0": 3.44}, "formation_energy_with_fermi_level_in_mid_gap_eV": 2.08, "growth_for_these_energies": {"favours_the_defect": "most", "chemical_potentials_from_elements_at_0_K_eV": {"Te": 0.0}, "in_equilibrium_with": ["elemental Te"]}, "opposite_growth": {"chemical_potentials_from_elements_at_0_K_eV": {"Te": -0.4}, "in_equilibrium_with": ["solid Bi₆Te₂O₁₅"], "adds_to_formation_energy_eV": 0.4}}, "structure": {"cell": {"a": 11.542, "b": 16.442, "c": 5.497}, "sites": [["Bi", "4c", 0.1208, 0.25, 0], ["Bi", "4c", 0.3763, 0.25, 0.4822], ["Bi", "8d", 0.1088, 0.085, 0.4682], ["Te", "8d", 0.3685, 0.0797, 0.9602], ["O", "4a", 0, 0, 0.2671], ["O", "4c", 0.2095, 0.25, 0.3492], ["O", "8d", 0.0186, 0.1606, 0.1884], ["O", "8d", 0.2349, 0.0454, 0.1216], ["O", "8d", 0.2965, 0.1593, 0.7682], ["O", "8d", 0.4336, 0.1449, 0.2061]], "relaxed_in": "r²SCAN+rVV10", "starting_structure": "a measured one from the Crystallography Open Database"}, "ground_state": {"method": "r²SCAN+rVV10", "program": "our DFT code", "energy_above_hull_meV_per_atom": 0, "magnetic_order": "none"}, "notes_on_the_results": {"notes": ["Aligned by the mean electrostatic potential, HSE06's valence-band top lies 0.45 eV below r²SCAN+rVV10's, and its conduction-band bottom 0.23 eV above r²SCAN+rVV10's, whose gap is 2.47 eV with the supercell's settings. These values leave out spin–orbit coupling, which narrows the ground state's gap by 0.07 eV. Unless it is said below, a deep level stays put while those edges move, so its depth changes by that edge's shift.", "The level (+4/0) is where those two charges cross, but the charge +3 may be stable between them, since the search for a trapped electron found only one that has at most a quarter of its orbital on any one atom, and whose depth this method can't give. Such a carrier can still be a small polaron that one atom shares with its neighbours. By r²SCAN or r²SCAN+rVV10, with the self-interaction taken out, most that we examined had over two thirds of their orbital on seven atoms. Whatever that state's energy, the charges +4 and +2 cross 1.91 eV above the valence-band top and 1.23 eV below the conduction-band bottom. The charge of 0 may not be stable at all, since the state at a charge of +3 may lie lower.", "At a charge of +4, it has 4 O at 1.92 to 2.26 Å, and 2 Bi atoms have moved 0.7 to 0.9 Å away from it. At a charge of 0, it has 1 O at 1.97 Å, and 2 O atoms have moved 1.3 to 1.7 Å away from it.", "At a charge of +2 it or the atoms near it can rearrange, but the best such structure that was found misses being stable by 0.00 eV where it comes nearest: it has 3 O at 1.89 to 2.00 Å, and one O atom has moved 1.4 Å off its site.", "At a charge of +4 at least one starting structure didn't settle, or rearranged the whole cell, and is left out. No run was made at a negative charge, since the search stops where PBEsol shows no level of the defect's own for more electrons, so such a state isn't ruled out. The search stops at a charge of +4, though the defect has more electrons to lose. So a level may be missing, and the formation energy too high where the Fermi level is low.", "These further numbers aren't settled. A state at a charge of +3 isn't counted, since a carrier might trap itself more deeply. If it is counted, then by r²SCAN+rVV10's own states, at +4, +3, +2, +1 and 0, the metastable (+4/+3) lies 0.38 eV below the conduction-band bottom. At a charge of +3 the search for a trapped electron found one that is bound by 0.94 eV, but only 23% of it lies on its leading atom. The distortion that traps the electron costs 1.33 eV, so that its light would peak at 0.88 eV.", "A separate search, for the crystal's doping limits, found this defect lower, with a formation energy at the valence-band top of −5.82 eV at a charge of +6 and −4.38 eV at +5. So which charges are stable isn't settled, nor is any level or energy that this undercuts.", "These numbers aren't settled, and are only for information. The charges that came out stable are +4 and 0.", "O₂ is taken as no richer than at 1000 K and 1 bar, and all else is at 0 K. With the Fermi level less than 1.05 eV above the valence-band top its energy is below zero, so it would form until it had pushed the Fermi level back."]}, "run_times": {"this_property": ["Our DFT code, r²SCAN single point (32 atoms, 24 k-points): 40 s on 4 vCPUs (Intel Xeon 6975P-C).", "Our DFT code, r²SCAN single point (32 atoms, 96 k-points): 19 s on 16 vCPUs (AMD EPYC).", "Our DFT code, r²SCAN single point with band energies, 3 runs (32 atoms): from 35 s (48 k-points, bands at 4 k-points) to 1.9 min (24 k-points, bands at 28 k-points) on 4 vCPUs, summing to 3.4 min.", "Our DFT code, HSE06 single point with band energies (32 atoms, 24 k-points, bands at 1 k-point): 2.4 min on 32 vCPUs (AMD EPYC).", "Our DFT code, r²SCAN DFPT Γ-point phonons, permittivity and Born charges with their ground state (32 atoms, 45 k-points, further k-points of its own for the field's response): 11 s on one H100 GPU.", "Our DFT code, r²SCAN DFPT Γ-point phonons with their ground state (32 atoms, 120 k-points): 6.2 min on 16 vCPUs (AMD EPYC).", "pydefect, finite-size charge corrections, 23 runs: 2 to 6 s each on 4 vCPUs, summing to 63 s.", "Its runs, timed or not, include those on the perfect crystal, and any on an element, but not those behind its hull of competing phases."]}}